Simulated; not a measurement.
{"property": "how strain changes a hop's barrier", "host": "monoclinic HfO2", "formula": "HfO2", "defect": "S on a site of O paired with a vacancy of O", "symbol": "S_O–v_O", "method": "Plane-wave PAW DFT, in a supercell of 144 sites with one k-point away from Γ, Gaussian smearing of 0.01 eV and no symmetry, at 0 K and without vibrations, dispersion or spin–orbit coupling. The starts are the lowest form and the highest saddle of the lowest path for long-range travel that a search with elastic bands had found in r²SCAN, without strain and with an older build. That path keeps the vacancy within 4.2 Å of the guest. r²SCAN relaxed the atoms to 0.005 eV/Å without strain, and to 0.01 at each strain of the series. The saddle, to twice those forces, came from a minimum-mode search that tested its curvature and order once but not its ends, and was mostly followed by relaxations across that mode and our own Newton steps along it. HSE06 and PBEsol each moved the atoms again, without strain. Each method has its own lattice and elastic constants, and its cutoff's middle is 570 eV in r²SCAN, 510 eV in HSE06 and 510 eV in PBEsol. Each relaxed cell was searched for lower electronic states. A strained one starts from the unstrained structure and magnetic order, so another form may come lower under strain. Dipoles come from the stress less the perfect supercell's, averaged over the defect's own symmetry.", "known_error": "This kind missed its check against measurements. The main methods missed five measured migration volumes, all small, by 93% of their mean size on average. Only one was in a host with a gap, germanium, where r²SCAN has the right sign but over twice the size. No saddle's anisotropy was checked. A migration volume can depend on the supercell's size, mostly in oxides and Ge. In r²SCAN a larger supercell changed 13 of 77 migration volumes by over 10% and 0.5 Å³, with a median of 19% among those. Ten of them were among the 32 in oxides, and two among the five in Ge.", "definitions": "Strain and stress are positive in tension. The conventional cell's a lies along x and its b in the plane of x and y, and tensors are listed as xx, yy, zz, yz, xz and xy. The elastic dipole is minus the formation energy's slope in the strain, with the atoms' chemical potentials fixed. The relaxation volume is that energy's slope in the pressure, where 1 Å³ is 6.24 meV/GPa. It's the crystal's change of volume at a fixed number of sites. An atom's listed neighbours are only its nearest, and may leave out bonds that are over about a tenth longer. So these volumes and the series leave out the new site that a vacancy's atom may take elsewhere, which its formation volume and enthalpy would include. The barrier is the saddle's energy over the lowest form's, which needn't lie beside it, and leaves out the defect's formation. The migration dipole is the saddle's less the mean over the lowest form's orientations, and a positive migration volume means that pressure raises the barrier. Under biaxial strain the crystal is a film on the named plane with a free face, and under uniaxial stress a bar along the named direction with free sides, both by linear elasticity.", "notes": ["Another form lay within 0.15 eV of the lowest, and could fall below it under strain.", "Another path's top lay within 0.15 eV of this saddle, and could come lower under strain.", "This charge needn't be the stable one at a given Fermi level.", "The series changes the barrier by more than the margin at which the search met another saddle on this path. No such rival was strained, so at the larger strains this needn't be the barrier to travel.", "Without strain, one such path runs only within one plane, or any equivalent one, and the search found none as low that spreads further.", "At a volume change of -1.5% in r²SCAN, the saddle may have changed its form, as an atom moved 0.27 Å and its energy is 51 meV lower than the stresses account for.", "At a volume change of -1.5% in r²SCAN, the search took the saddle to another electronic state, 0.02 eV lower.", "At a biaxial strain of -2% in r²SCAN, the saddle may have changed its form, as an atom moved 0.37 Å.", "At a biaxial strain of -1% in r²SCAN, the saddle may have changed its form, as an atom moved 0.33 Å and its energy is 60 meV lower than the stresses account for.", "At a biaxial strain of -1% in r²SCAN, the search took the saddle to another electronic state, 0.03 eV lower.", "At a uniaxial strain of -1% in r²SCAN, the saddle may have changed its form, as an atom moved 0.29 Å and its energy is 46 meV lower than the stresses account for.", "At a uniaxial strain of -1% in r²SCAN, the search took the saddle to another electronic state, 0.01 eV lower.", "At some strains the program doubted the state or energy of the saddle (replaced_spins).", "The series has no value for the saddle at a volume change of +1.5%, since its run didn't finish."], "host_crystal": {"space_group": "P2_1/c", "a_b_c_Å": {"r²SCAN": [5.113, 5.182, 5.295], "HSE06": [5.127, 5.174, 5.302], "PBEsol": [5.096, 5.177, 5.271]}, "β_in_r²SCAN_degrees": 99.5, "volume_per_atom_Å3": {"r²SCAN": 11.53, "HSE06": 11.56, "PBEsol": 11.43}, "bulk_modulus_GPa": {"r²SCAN": 195, "HSE06": 209, "PBEsol": 185}, "elastic_constants_in_r²SCAN_GPa": {"C11": 346, "C12": 180, "C13": 97, "C15": 48, "C22": 431, "C23": 173, "C25": -9, "C33": 280, "C35": 8, "C44": 96, "C46": -11, "C55": 100, "C66": 142}, "band_gap_eV": {"r²SCAN": 4.59, "HSE06": 5.72, "PBEsol": 3.97}, "gap_under_pressure_meV_per_GPa": {"r²SCAN": 5.4, "HSE06": 0.4, "PBEsol": 9.3}}, "lowest_form": {"charge": 0, "net_spin_μB": 0, "structure_in_r²SCAN": {"point_group_within_0.1_Å": "1", "in_words": "One S has 2 Hf at 2.36 to 2.39 Å, 1 Hf at 2.65 Å, 2 O at 2.69 to 2.75 Å and 1 Hf at 2.85 Å, and lies 0.79 Å from a site of O, which in the perfect crystal has 3 neighbours at a mean 2.08 Å. A site of O, which in the perfect crystal has 3 neighbours at a mean 2.08 Å, is empty, with 2 Hf at 1.90 to 1.99 Å and 1 Hf at 2.23 Å from its middle. The host's other largest moves are O by 0.32 Å.", "nearest_atoms_Å": ["S 0.09 -0.60 -0.97", "Hf -1.19 -0.82 1.56", "Hf 1.57 1.67 1.24", "Hf -1.00 1.48 -0.86", "Hf 2.30 -1.45 -1.34", "Hf -0.41 -0.96 -3.55", "O 1.09 -3.09 -0.76", "O -1.96 0.26 -2.58"]}, "Bader_charges_and_volumes_in_r²SCAN": "S -1.23 e and 20.5 Å³; the perfect host's Hf +2.73 e and 9.8 Å³; the perfect host's O -1.36 e and 12.4 Å³", "elastic_dipole_eV": {"r²SCAN": [8.6, 14.1, -2.4, 2.5, 2.6, -8.7], "HSE06": [8.2, 14.3, -3.1, 2.7, 2.7, -8.9], "PBEsol": [7.3, 12.4, -2.6, 1.9, 2.5, -8.1]}, "relaxation_volume_Å3": {"r²SCAN": 2.1, "HSE06": 2.4, "PBEsol": 1.6}}, "saddle": {"charge": 0, "net_spin_μB": 0, "structure_in_r²SCAN": {"point_group_within_0.1_Å": "1", "in_words": "One S has 3 Hf at 2.36 to 2.53 Å and 3 O at 2.66 to 2.76 Å, and lies 0.59 Å from a site of O, which in the perfect crystal has 3 neighbours at a mean 2.08 Å. One O lies between the sites, with 1 Hf at 1.89 Å and 1 Hf at 2.11 Å. A site of O, which in the perfect crystal has 4 neighbours at a mean 2.20 Å, is empty, with 1 Hf at 1.89 Å and 3 Hf at 2.23 to 2.28 Å from its middle. A site of O, which in the perfect crystal has 3 neighbours at a mean 2.08 Å, is empty, with 3 Hf at 2.20 to 2.24 Å from its middle. The host's other largest moves are O by 0.41 Å, Hf by 0.40 Å, O by 0.38 Å and O by 0.32 Å.", "nearest_atoms_Å": ["O -0.18 1.07 -0.40", "S 0.34 -2.37 0.38", "Hf -0.92 -0.36 0.58", "Hf -0.10 2.41 -2.02", "Hf 2.32 2.10 0.03", "O 3.11 0.90 1.68", "Hf -2.92 1.97 0.15", "Hf 1.79 -0.27 2.86", "Hf -2.46 -0.21 -2.42", "Hf 2.49 -3.33 0.18", "O 0.76 3.34 -0.23", "Hf -0.17 -2.82 -2.06", "O -1.75 -1.65 -1.09", "O -0.08 -0.98 2.69", "O 1.28 -4.94 0.79"]}, "Bader_charges_and_volumes_in_r²SCAN": "S -1.18 e and 21.0 Å³; O -1.39 e and 14.7 Å³", "elastic_dipole_eV": {"r²SCAN": [15.5, 19.3, 1.0, 1.3, 0.1, -3.9], "HSE06": [17.0, 20.2, 2.5, 1.2, 0.0, -3.5], "PBEsol": [11.5, 16.5, -1.0, 1.5, 0.5, -4.3]}, "relaxation_volume_Å3": {"r²SCAN": 6.8, "HSE06": 8.1, "PBEsol": 4.5}}, "hop": {"largest_moves_between_its_ends": "O by (2.4, -0.5, 1.6) Å", "barrier_eV": {"r²SCAN": 3.03, "HSE06": 3.11, "PBEsol": 2.71}, "migration_dipole_eV": {"r²SCAN": [7.0, 5.3, 3.4, 1.3, -2.5, -3.9], "HSE06": [8.8, 6.0, 5.6, 1.2, -2.8, -3.5], "PBEsol": [4.2, 4.1, 1.6, 1.5, -1.9, -4.3]}, "migration_volume_Å3": {"r²SCAN": 4.6, "HSE06": 5.7, "PBEsol": 2.9}, "slopes_of_the_barrier": {"meV_per_%_of_biaxial_strain": {"(0 0 1)": {"r²SCAN": -98, "HSE06": -106, "PBEsol": -74}}, "meV_per_%_of_strain_under_uniaxial_stress": {"[1 0 0]": {"r²SCAN": -59, "HSE06": -71, "PBEsol": -35}}}, "classical_rates_with_an_assumed_prefactor_of_1e13_per_s": {"at_400_°C": {"log10_of_hops_per_s": {"r²SCAN": -9.7, "HSE06": -10.3, "PBEsol": -7.3}, "factor_at_1_GPa_of_pressure": {"r²SCAN": 0.61, "HSE06": 0.54, "PBEsol": 0.73}, "range_of_the_methods_in_decades": 3.0}, "at_1000_°C": {"log10_of_hops_per_s": {"r²SCAN": 1.0, "HSE06": 0.7, "PBEsol": 2.3}, "factor_at_1_GPa_of_pressure": {"r²SCAN": 0.77, "HSE06": 0.72, "PBEsol": 0.85}, "range_of_the_methods_in_decades": 1.6}}}, "agreement_of_the_methods": "Each of the defect's volumes and slopes has 3 methods. Of the 5 that aren't close to zero, they agree on every sign, and their range is a median 44% of the largest size.", "series_in_r²SCAN": {"hydrostatic_pressure": {"volume_change_%": [-1.5, 0.0, 1.5], "pressure_GPa": [2.81, 0.0, -3.03], "lowest_form": {"change_in_formation_energy_meV": [42, 0, -42], "mean_distance_from_S_to_its_2_nearest_Hf_Å": [2.368, 2.373, 2.378], "mean_distance_from_an_empty_site_of_O_to_its_neighbours_Å": [2.032, 2.037, 2.045]}, "saddle": {"change_in_formation_energy_meV": [45, 0, null], "mean_distance_from_S_to_its_3_nearest_Hf_Å": [2.43, 2.425, null], "mean_distance_from_an_empty_site_of_O_to_its_neighbours_less_any_that_has_left_its_site_Å": [2.151, 2.188, null]}, "barrier_eV": [3.031, 3.028, null]}, "biaxial_strain_on_(0 0 1)": {"strain_%": [-2.0, -1.0, 0.0, 1.0, 2.0], "stress_GPa": [-8.93, -4.41, 0.0, 4.25, 8.31], "volume_change_per_unit_strain": 1.05, "lowest_form": {"change_in_formation_energy_meV": [476, 239, 0, -244, -494], "mean_distance_from_S_to_its_2_nearest_Hf_Å": [2.344, 2.358, 2.373, 2.389, 2.405], "mean_distance_from_an_empty_site_of_O_to_its_neighbours_Å": [2.004, 2.02, 2.037, 2.054, 2.072]}, "saddle": {"change_in_formation_energy_meV": [468, 231, 0, -357, -744], "mean_distance_from_S_to_its_3_nearest_Hf_Å": [2.409, 2.419, 2.425, 2.437, 2.45], "mean_distance_from_an_empty_site_of_O_to_its_neighbours_less_any_that_has_left_its_site_Å": [2.141, 2.149, 2.188, 2.208, 2.224]}, "barrier_eV": [3.02, 3.02, 3.028, 2.915, 2.778]}, "uniaxial_stress_along_[1 0 0]": {"strain_%": [-1.0, 0.0, 1.0], "stress_GPa": [-2.36, 0.0, 2.48], "volume_change_per_unit_strain": 0.52, "lowest_form": {"change_in_formation_energy_meV": [16, 0, -23], "mean_distance_from_S_to_its_2_nearest_Hf_Å": [2.37, 2.373, 2.376], "mean_distance_from_an_empty_site_of_O_to_its_neighbours_Å": [2.036, 2.037, 2.038]}, "saddle": {"change_in_formation_energy_meV": [4, 0, -96], "mean_distance_from_S_to_its_3_nearest_Hf_Å": [2.431, 2.425, 2.416], "mean_distance_from_an_empty_site_of_O_to_its_neighbours_less_any_that_has_left_its_site_Å": [2.156, 2.188, 2.202]}, "barrier_eV": [3.016, 3.028, 2.955]}}, "run_times": ["r²SCAN relaxation and search for lower states of the perfect supercell, in the DFT code (144 atoms): 178 s on 16 vCPUs (AMD EPYC).", "r²SCAN relaxation and search for lower states, in the DFT code (143 atoms): 363 s on 16 vCPUs (AMD EPYC).", "r²SCAN relaxations and searches for lower states under strain of the perfect supercell, in the DFT code, 3 runs (144 atoms): 237 to 475 s each on 16 vCPUs (AMD EPYC).", "r²SCAN relaxations and searches for lower states under strain, in the DFT code (143 atoms): 11,185 s on 16 vCPUs (Intel Xeon).", "r²SCAN saddle search and search for lower states, in the DFT code (143 atoms): 4,363 s on 16 vCPUs (Intel Xeon).", "r²SCAN saddle searches and searches for lower states under strain, in the DFT code (143 atoms): 22,539 s on 16 vCPUs (Intel Xeon Platinum 8488C).", "HSE06 relaxation and search for lower states of the perfect supercell, in the DFT code (144 atoms): 42 s on one H200.", "HSE06 relaxation and search for lower states, in the DFT code (143 atoms): 1,769 s on 16 vCPUs (AMD EPYC).", "HSE06 saddle search and search for lower states, in the DFT code (143 atoms): 2,509 s on 16 vCPUs (AMD EPYC).", "PBEsol relaxation and search for lower states of the perfect supercell, in the DFT code (144 atoms): 105 s on 8 vCPUs (AMD EPYC).", "PBEsol relaxation and search for lower states, in the DFT code (143 atoms): 411 s on 8 vCPUs (Intel Xeon).", "PBEsol saddle search and search for lower states, in the DFT code (143 atoms): 445 s on 8 vCPUs (AMD EPYC)."]}